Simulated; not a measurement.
{"formula": "La4Ir6O19", "space_group": "I23", "property": "magnetic ground state among collinear orders", "method": {"name": "r²SCAN", "program": "The DFT code, and the DFT code for spin–orbit coupling, in r²SCAN's locally collinear form", "known_error": "On insulators without a U in our tests, it told rightly whether a magnet has a net moment or is an antiferromagnet in 124 of 135, missed measured ordered moments by 0.4 μB on average, and gave an order to 9 of 22 that really have none. Its competing phases and elements may have used one too. Put on one zero, their energies agreed within 0.13 meV per atom in nine of ten, but about one magnetic run in fifty ended in another state."}, "notes": ["The moments are spins alone, and a site's is that within a sphere whose radius is about 0.4 of its atom's shortest bond. That holds only a third to three quarters of a 4d or 5d ion's spin.", "A label such as O2 counts that element's sites, in the structure's order.", "The values with spin–orbit coupling rest on a further run, with no atom moved and the spins started along c. All the others leave it out.", "The ground state's two gaps alone don't show whether spin–orbit coupling has inverted the bands.", "The magnetic orders were compared without spin–orbit coupling, which is strong on Ir, and can change which is lowest."], "caution": "Some of these results are doubtful; see the notes after them.", "values": {"magnetic_order": "ferrimagnetic", "kind_of_order_is_decided_in_this_method": true, "net_moment_μB_per_formula_unit": 2.0, "magnetisation_T": 0.063, "site_moments_μB": {"Ir": [0.63, 0.44, -0.57], "O2": [0.12, -0.12], "O3": [0.11, 0.01, -0.05]}, "with_spin_orbit": {"sizes_of_spin_moments_μB": {"Ir": {"from": 0.39, "to": 0.52}}, "net_spin_moment_μB_per_formula_unit": 1.65}, "without_it_on_the_same_k_points": {"sizes_of_spin_moments_μB": {"Ir": {"from": 0.45, "to": 0.63}}, "net_spin_moment_μB_per_formula_unit": 2.0}, "list_of_orders": [{"order": "parallel spins (0.2 to 0.5 μB on Ir)", "energy_meV_per_magnetic_atom": -0.6}, {"order": "parallel spins (0.2 μB on Ir)", "energy_meV_per_magnetic_atom": 0}, {"order": "spins opposed in 1/3 of the Ir–Ir pairs at 3.48 Å and all at 6.68 Å", "energy_meV_per_magnetic_atom": 0.8}, {"order": "parallel spins (0.4 μB on only half of the Ir)", "energy_meV_per_magnetic_atom": 3.8}, {"order": "the ground state's order (spins opposed in 2/3 of the Ir–Ir pairs at 3.48 Å and none at 6.68 Å)", "energy_meV_per_magnetic_atom": 4.2}]}, "structure": {"cell": {"a": 9.064}, "sites": [["La", "8c", 0.158, 0.158, 0.158], ["Ir", "12e", 0.1483, 0.5, 0], ["O", "2a", 0, 0, 0], ["O", "12d", 0.3313, 0, 0], ["O", "24f", 0.0214, 0.2849, 0.6651]], "relaxed_in": "r²SCAN", "starting_structure": "a calculated one from the Alexandria database"}, "ground_state": {"method": "r²SCAN", "program": "The DFT code, and the DFT code for spin–orbit coupling, in r²SCAN's locally collinear form", "energy_above_hull_meV_per_atom": 19}, "notes_on_the_results": {"notes": ["By their coarse meshes of k-points, the list's energies can be several meV off.", "Spins are parallel out to 2.69 Å, and opposed in 2/3 of the Ir–Ir pairs at 3.46 Å.", "This is the lowest state found from ten collinear starts. The list's distances and energies, per Ir, are from rougher runs with fewer k-points, on the structure to which parallel spins first relaxed. With the two compared states relaxed and with the full k-points, this state lies 7.5 meV per Ir below the state that is the list's zero. The list leaves out further states, from +5.6 up.", "This order ends lower than in the list, after a relaxation that shifts atoms by up to 0.08 Å.", "Without a U, the gap in r²SCAN of a compound with moments on an open d shell can be several times too narrow.", "The two runs' gaps are 0.07 eV with the coupling and 0.16 eV without it. The gap with the coupling is given as it stands, so its difference from the ground state's own gap includes the change of PAW data.", "With spin–orbit coupling, Ir's spin density can point many ways within each atom, and r²SCAN has no unique form for that. The run with it takes the locally collinear form, which follows the spin's direction at each point. The gap and Ir's spin can depend strongly on that choice, and on the code. The projected form, which is the DFT code's default and takes only the spin along one axis, tends to give narrower gaps, and the multicollinear form wider ones. None is known to be the most accurate.", "The integral of the spin density's size, whatever its direction, is 5.85 μB per formula unit with the coupling and 6.64 without it."]}}